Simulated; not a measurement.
{"formula": "Cu2WSe4", "space_group": "P-42m", "property": "Seebeck coefficient against doping and temperature", "of": {"carriers": "holes"}, "method": {"name": "Boltzmann equation at a constant relaxation time, on r²SCAN's bands with spin–orbit coupling and without rVV10", "program": "The DFT code and BoltzTraP2 26.3.1", "known_error": "In our only tests with gaps over 1 eV in r²SCAN, on three oxides and TiCoSb, whose gaps reach 2.2 eV, it fell short of all 14 measured coefficients, typically by a third."}, "notes": ["BoltzTraP2 interpolated the bands from 187 k-points that symmetry leaves distinct, and misses further points near the edges by about 1 meV.", "Each mass is that of one parabolic band with as many holes and the same conductivity or Seebeck coefficient. Those are of the holes alone, and count the undoped crystal's own among them.", "The values without an axis are for grains of all orientations side by side.", "While one sign of carrier conducts, the coefficient depends on how the relaxation time changes with energy, and not on its length. The second set of values has scattering in proportion to the density of states, which in doped crystals missed measurements by more, nearly always falling short, and sometimes had the wrong sign.", "The highest power factor is sought among the dopings of 10¹⁷ to 10²¹ per cm³ that give the coefficient the carriers' own sign, and leave the Fermi level within 0.5 eV of the gap.", "Doping only moves the Fermi level in the static crystal's bands, which is crude at 10²¹ per cm³. Phonon drag and polarons are left out, and whether the crystal can be so doped or so heated isn't calculated.", "The remaining notes are on the crystal's structure and ground state.", "r²SCAN+rVV10 puts Cu's and Ag's filled d levels too high, so such a compound's gap is typically 0.6 to 1.1 eV too narrow, and can close."], "caution": "Some of these results are doubtful; see the notes after them.", "values": {"net_doping_per_cm3": [1e+18, 1e+19, 1e+20, 1e+21], "seebeck_coefficient_microvolt_per_K": {"300 K": [589, 392, 208, 75], "600 K": [694, 496, 301, 128], "900 K": [552, 545, 351, 165]}, "seebeck_coefficient_with_scattering_by_density_of_states_microvolt_per_K": {"300 K": [503, 308, 137, 36], "600 K": [616, 419, 229, 78], "900 K": [410, 475, 284, 110]}, "seebeck_coefficient_by_axis_microvolt_per_K": {"a": {"300 K": [592, 395, 209, 71], "600 K": [691, 493, 298, 125], "900 K": [610, 544, 349, 164]}, "c": {"300 K": [575, 379, 204, 89], "600 K": [702, 504, 312, 139], "900 K": [372, 550, 360, 170]}}, "conductivity_over_relaxation_time_1e18_per_ohm_m_s": {"300 K": [0.028, 0.28, 2.8, 25], "600 K": [0.026, 0.26, 2.6, 23], "900 K": [0.03, 0.23, 2.3, 21]}, "conductivity_over_relaxation_time_by_axis_1e18_per_ohm_m_s": {"a": {"300 K": [0.033, 0.33, 3.4, 30], "600 K": [0.031, 0.31, 3.1, 27], "900 K": [0.034, 0.27, 2.7, 24]}, "c": {"300 K": [0.017, 0.17, 1.6, 16], "600 K": [0.016, 0.16, 1.6, 15], "900 K": [0.022, 0.15, 1.4, 14]}}, "undoped_seebeck_coefficient_microvolt_per_K": {"600 K": 58, "900 K": 44}, "undoped_seebeck_coefficient_with_scattering_by_density_of_states_microvolt_per_K": {"600 K": -164, "900 K": -140}, "undoped_seebeck_coefficient_by_axis_microvolt_per_K": {"a": {"600 K": 277, "900 K": 218}, "c": {"600 K": -382, "900 K": -280}}, "undoped_conductivity_over_relaxation_time_1e18_per_ohm_m_s": {"600 K": 0.00034, "900 K": 0.019}, "undoped_conductivity_over_relaxation_time_by_axis_1e18_per_ohm_m_s": {"a": {"600 K": 0.00034, "900 K": 0.019}, "c": {"600 K": 0.00034, "900 K": 0.02}}, "undoped_carriers_of_each_sign_per_cm3": {"600 K": 6800000000000000.0, "900 K": 4.2e+17}, "fermi_level_below_the_valence_band_top_eV": {"300 K": [-0.1, -0.04, 0.03, 0.16], "600 K": [-0.28, -0.16, -0.03, 0.14], "900 K": [-0.46, -0.3, -0.11, 0.1]}, "conductivity_mass_in_electron_masses": {"300 K": [1.0, 1.0, 1.0, 1.1], "600 K": [1.1, 1.1, 1.1, 1.2], "900 K": [1.2, 1.2, 1.2, 1.4]}, "seebeck_mass_in_electron_masses": {"300 K": [2.1, 2.1, 2.2, 2.6], "600 K": [2.4, 2.4, 2.4, 2.5], "900 K": [2.4, 2.4, 2.4, 2.3]}, "highest_power_factor_over_relaxation_time_1e10_W_per_m_K2_s": {"300 K": 15, "600 K": 39, "900 K": 56}, "doping_at_that_power_factor_per_cm3": {"300 K": 4e+20, "600 K": 7e+20, "900 K": 1e+21}, "seebeck_coefficient_at_that_power_factor_microvolt_per_K": {"300 K": 114, "600 K": 149, "900 K": 168}, "gap_of_these_bands_eV": 1.06}, "structure": {"cell": {"a": 5.511, "c": 5.514}, "sites": [["Cu", "2e", 0.5, 0, 0], ["W", "1a", 0, 0, 0], ["Se", "4n", 0.2433, 0.2433, 0.2559]], "relaxed_in": "r²SCAN+rVV10", "starting_structure": "a calculated one from the Alexandria database"}, "ground_state": {"method": "r²SCAN+rVV10", "program": "dft", "energy_above_hull_meV_per_atom": 14, "magnetic_order": "none"}, "notes_on_the_results": {"notes": ["The undoped crystal's own electrons and holes change the coefficient by 10 μV/K or more up to 10¹⁸ per cm³ at 900 K, and the second set's often at heavier doping and lower temperature too. Those values hang on the gap, and on giving electrons and holes the same relaxation time. r²SCAN usually makes a gap too narrow. HSE06 gives these bands a gap of 1.59 eV.", "The bands have a gap of 1.06 eV, against a gap of 1.10 eV without spin–orbit coupling.", "Within 0.3 eV of their top, the valence bands have maxima at A (one valley, shared by 2 bands) and at A (one valley, 0.10 eV lower). Valleys with a barrier of under 15 meV between them count as one.", "The undoped values hang on the gap, and the coefficient above all on the assumption that electrons and holes have the same relaxation time. At 600 and 900 K the two sets disagree even in its sign, so the bands alone don't settle it. At 600 K they hold only for a perfect crystal, since a real one's defects can outnumber so few carriers. At 300 K the gap is too wide for the sums to give them.", "The remaining notes are on the crystal's structure and ground state.", "Another structure of this formula, one from the Materials Project in space group I-42m, lies 8 meV per atom below the crystal."]}, "run_times": {"this_property": ["r²SCAN single point, 2 runs (7 atoms): 7 s (48 k-points) and 16 s (250 k-points) on 4 vCPUs (AMD EPYC).", "r²SCAN single point with band energies, 2 runs (7 atoms, 48 k-points): 15 s (bands at 59 k-points) and 19 s (bands at 22 k-points) on 4 vCPUs (AMD EPYC).", "r²SCAN+SOC single point with band energies, 3 runs (7 atoms, 48 k-points): from 23 s (bands at 128 k-points) to 36 s (bands at 63 k-points) on 16 vCPUs, summing to 95 s.", "BoltzTraP2, band interpolation and Boltzmann transport (7 atoms, 14 bands, 187 irreducible k-points): 7 s on 4 vCPUs (AMD EPYC).", "BoltzTraP2, band interpolation and search for valleys (7 atoms, 14 bands, 187 irreducible k-points): 3 s on 4 vCPUs (AMD EPYC).", "Together these used 30 vCPU-minutes."]}}